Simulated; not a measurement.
{"material": "A free film of brookite (Pbca) TiO2 with (111) faces, 6 layers of cations thick, at its crystal's own lattice, bare", "series": ["A free film of brookite (Pbca) TiO2 with (111) faces, at its crystal's own lattice, bare. What changes is the thickness."], "method": "Plane-wave PAW DFT in VASP 6.6.1, with static nuclei and a 600 eV cutoff, on a neutral periodic film of Ti48O96 with 14 Å of vacuum and a dipole correction. It was cut from the crystal's r²SCAN+rVV10 structure (indexed on a cell of 9.167, 5.441 and 5.123 Å at 90.0°, 90.0° and 90.0°), with a face of 7.474 × 10.501 Å at 109.5°. Energies are on a 2×1 k-mesh that is shifted off Γ. Levels are on a 2×2 one with Γ, which can miss a band's edge, and so are HSE06's energies, as differences from r²SCAN+rVV10's. One-shot HSE06 is HSE06's energy and levels on r²SCAN+rVV10's orbitals, without self-consistency. There is no vibrational energy, substrate or electrode. The learned potential PET-MAD, with an electrostatic term of ours, relaxed 2691 arrangements of a face on 4 cuts of the crystal, with the inside held, and then 45 whole films. With its steps, r²SCAN+rVV10 relaxed 2 structures, and this is the lowest that keeps the phase. The others ended +0.30 eV from it. No larger cell was searched, and no other phase unless the film fell into it. Every atom was free, with no symmetry. The other functionals' values are single points on that structure and on its crystal's. By our own marks, a film keeps its phase if at most a twentieth of its middle layers' bonds break, as few are new, and as vectors they lie within 0.35 Å of the crystal's on average. A bond that moves by over 1.2 Å counts as broken.", "known_errors": ["r²SCAN+rVV10's bare surface energies, as means over Wulff shapes, against 17 measured on oxides, nearly all by calorimetry on powders: 28% off on average (our mark is 25%), and 7 are too large in size; the changes between them are 79% off (mark 50%), and 37 of 49 go the right way. This missed our marks. The measurements disagree too: monoclinic ZrO2 has 3.45 J/m² by its heat of solution (Radha et al., 2009), and 1.93 by that of adsorbing water (Drazin and Castro, 2015).", "r²SCAN+rVV10's shifts of the outer atoms, against 18 from diffraction on TiO2, Al2O3, MgO and ZnO: 64% off on average (our mark is 40%), and 12 are too large in size; 16 of 18 have the right sign. This missed our marks.", "The crystals' ionisation energies in HSE06, one-shot or self-consistent, against 9 from photoemission on oxides and GaN: 7% off on average (our mark is 10%), and 3 are too large in size; the changes between them are 71% off (mark 50%), and 24 of 27 go the right way. This missed our marks.", "A search with twice the effort, from another seed, found a lower form, by over 0.02 J/m², in 0 of 40 bare films that keep their phase. The largest gain was 0.00 J/m², or 0% of their mean surface energy.", "The records give the forms so found, but a film with no such start may have missed as much.", "In PBEsol, Quantum ESPRESSO's energies for each area differ from VASP's by 1.1% on average, in 82 of our bare films.", "On average over the 83 of our bare TiO2 films that had both, one-shot HSE06 differs from self-consistent HSE06 by 1.2% in the energy for each area, -0.04 eV (-0.4%) in the ionisation energy and +0.40 eV (+10.1%) in the gap.", "All these functionals put the anatase, brookite and α-PbO₂-type crystals under rutile, but calorimetry has the first two 27 and 7 meV per cation over it (Ranade et al., 2002), so comparisons of TiO2's phases are biased against rutile."], "thickness_at_the_crystal's_density_nm": 2.07, "r²SCAN+rVV10_phase": "Of the 126 bonds that its middle has as cut, it has broken 0, and it has made 0 new. As vectors they lie 0.04 Å from the crystal's. The coordination there is 5.8. So it keeps its phase.", "energies": {"about": "The film's energy over that of its crystal, for the area of its two faces, so it's their mean.", "surface_energy_J_per_m2": {"r²SCAN+rVV10": 1.215, "r²SCAN": 0.996, "PBEsol": 0.89, "LDA": 1.115, "one-shot HSE06": 0.866, "spread_as_percent_of_the_main_value": 29}, "the_compound's_usual_phase": "rutile (P4₂/mnm)", "the_film's_energy_over_that_phase's_crystal_meV_per_cation": {"r²SCAN+rVV10": 218.0, "r²SCAN": 162.9, "PBEsol": 129.3, "LDA": 182.9, "one-shot HSE06": 123.9}, "its_own_crystal's_part_of_that_meV_per_cation": {"r²SCAN+rVV10": -15.8, "r²SCAN": -28.7, "PBEsol": -41.9, "LDA": -31.7, "one-shot HSE06": -42.7}}, "r²SCAN+rVV10_stress": {"about": "The film's stress beyond its crystal's, as the mean of its two faces. It's positive where a face would shrink, and x is along the cell's first axis.", "surface_stress_N_per_m": {"xx": 0.76, "yy": -0.33, "xy": 0.21}}, "levels_eV": {"the_top's_vacuum_over_the_bottom's": {"r²SCAN+rVV10": -0.01, "r²SCAN": -0.01, "PBEsol": -0.01, "LDA": -0.01}, "about_the_edges": "Against the vacuum beside each face. The film's own edges are its last filled and first empty levels, wherever in the film they lie. The crystal's edges are those of the bulk, placed by the mean potential at the middle layers' cations, so they leave out surface states and confinement.", "the_film's_own_edges": {"r²SCAN+rVV10": {"top": {"ionisation_energy": 7.59, "electron_affinity": 4.81}, "bottom": {"ionisation_energy": 7.61, "electron_affinity": 4.82}, "gap": 2.78}, "one-shot HSE06": {"top": {"ionisation_energy": 8.29, "electron_affinity": 3.99}, "bottom": {"ionisation_energy": 8.3, "electron_affinity": 4.0}, "gap": 4.3}}, "the_crystal's_edges": {"r²SCAN+rVV10": {"top": {"ionisation_energy": 7.6, "electron_affinity": 4.88}, "bottom": {"ionisation_energy": 7.61, "electron_affinity": 4.89}, "gap": 2.73}, "one-shot HSE06": {"top": {"ionisation_energy": 8.29, "electron_affinity": 4.05}, "bottom": {"ionisation_energy": 8.3, "electron_affinity": 4.06}, "gap": 4.23}}}, "r²SCAN+rVV10_structure": {"about": "Coordinations are Hoppe's effective ones, with their weighted bond lengths. An anion's charge is Bader's, with its hydrogens'. A face's anions are those down to 1.2 Å under its outer layer of cations. As cut, each layer has cations at more than one height, and the spacings are between the layers' mean heights, not between single planes.", "space_group_within_0.05_A": "P-1", "its_cut_leaves_two_like_faces": true, "the_crystal": {"coordination": 5.8, "bond_A": 1.943, "bader_charge_e": 2.35, "anions": ["16 O on 3 cations at 1.96 Å, -1.18 e"]}, "layers_of_cations_from_the_top": {"coordination": [4.9, 5.6, 5.8, 5.8, 5.6, 4.9], "bond_A": [1.9, 1.94, 1.943, 1.943, 1.94, 1.9], "bader_charge_e": [2.29, 2.34, 2.35, 2.35, 2.34, 2.29]}, "spacings_between_them_A": [3.443, 3.466, 3.452, 3.466, 3.443], "their_changes_from_the_crystal's_percent": [-0.4, 0.3, -0.1, 0.3, -0.4], "each_face's_anions_and_any_foreign_ones_inside": {"top": ["5 O on 2 cations at 1.83 Å, -1.06 e", "9 O on 3 cations at 1.97 Å, -1.19 e"], "bottom": ["5 O on 2 cations at 1.83 Å, -1.06 e", "9 O on 3 cations at 1.97 Å, -1.19 e"]}, "cell_A": [[7.474, 0.0, 0.0], [-3.512, 9.897, 0.0], [0.0, 0.0, 35.3]], "fractional_positions": {"O": "0.1247 0.7976 0.8015; 0.4470 0.6901 0.7795; 0.4843 0.9735 0.7791; 0.9854 0.4534 0.7774; 0.8091 0.1828 0.7643; 0.7964 0.6588 0.7587; 0.3104 0.4066 0.7576; 0.8265 0.9439 0.7517; 0.6357 0.4209 0.7431; 0.1269 0.8948 0.7370; 0.1487 0.1707 0.7355; 0.1570 0.6578 0.7269; 0.4599 0.8621 0.7157; 0.5009 0.1438 0.7132; 0.9654 0.3814 0.7100; 0.5156 0.6219 0.7033; 0.8215 0.0712 0.6890; 0.8400 0.5557 0.6804; 0.3876 0.3254 0.6800; 0.8861 0.8353 0.6785; 0.1837 0.0420 0.6662; 0.2094 0.5292 0.6574; 0.7060 0.2749 0.6517; 0.2155 0.7981 0.6503; 0.5314 0.7658 0.6448; 0.0410 0.2834 0.6420; 0.5333 0.0311 0.6350; 0.5605 0.5220 0.6267; 0.8554 0.7231 0.6155; 0.8999 0.0001 0.6136; 0.3633 0.2403 0.6132; 0.9263 0.4884 0.6052; 0.2170 0.9270 0.5898; 0.7860 0.1759 0.5828; 0.2473 0.4174 0.5823; 0.2932 0.6931 0.5807; 0.5859 0.8949 0.5682; 0.6151 0.3853 0.5605; 0.1081 0.1334 0.5535; 0.6160 0.6514 0.5512; 0.9349 0.6250 0.5463; 0.4423 0.1402 0.5445; 0.9354 0.8896 0.5370; 0.9650 0.3788 0.5298; 0.2568 0.5819 0.5172; 0.7651 0.0986 0.5156; 0.3035 0.8581 0.5154; 0.3324 0.3468 0.5083; 0.6218 0.7856 0.4917; 0.6507 0.2743 0.4846; 0.1890 0.0338 0.4844; 0.6974 0.5505 0.4827; 0.9892 0.7536 0.4702; 0.0188 0.2427 0.4630; 0.5119 0.9922 0.4555; 0.0193 0.5074 0.4537; 0.3383 0.4810 0.4488; 0.8461 0.9990 0.4465; 0.3392 0.7471 0.4395; 0.3683 0.2375 0.4318; 0.6610 0.4393 0.4193; 0.7070 0.7150 0.4177; 0.1682 0.9565 0.4172; 0.7373 0.2054 0.4102; 0.0280 0.6441 0.3948; 0.5910 0.8921 0.3868; 0.0543 0.1322 0.3864; 0.0989 0.4093 0.3845; 0.3938 0.6103 0.3733; 0.4210 0.1012 0.3650; 0.9133 0.8490 0.3580; 0.4229 0.3666 0.3552; 0.7387 0.3343 0.3497; 0.2482 0.8575 0.3483; 0.7449 0.6032 0.3426; 0.7706 0.0904 0.3338; 0.0682 0.2971 0.3215; 0.5667 0.8070 0.3200; 0.1143 0.5768 0.3196; 0.1328 0.0612 0.3110; 0.4388 0.5105 0.2967; 0.9888 0.7510 0.2900; 0.4534 0.9886 0.2868; 0.4944 0.2703 0.2843; 0.7974 0.4746 0.2731; 0.8056 0.9617 0.2645; 0.8273 0.2375 0.2630; 0.3186 0.7115 0.2569; 0.1278 0.1885 0.2483; 0.6439 0.7258 0.2424; 0.1579 0.4736 0.2413; 0.1452 0.9496 0.2357; 0.9690 0.6790 0.2226; 0.4699 0.1589 0.2209; 0.5074 0.4423 0.2205; 0.8296 0.3348 0.1985", "Ti": "0.9461 0.8292 0.7718; 0.3177 0.8083 0.7664; 0.0299 0.3111 0.7524; 0.5165 0.5689 0.7521; 0.6410 0.0388 0.7394; 0.9079 0.5260 0.7379; 0.4159 0.2828 0.7280; 0.0175 0.0097 0.7087; 0.3280 0.7180 0.6865; 0.7120 0.6767 0.6623; 0.9287 0.4289 0.6558; 0.4390 0.1618 0.6541; 0.8206 0.1344 0.6392; 0.3046 0.4048 0.6362; 0.0389 0.8860 0.6306; 0.4210 0.8523 0.6119; 0.7216 0.5578 0.5837; 0.1094 0.5352 0.5645; 0.3289 0.2780 0.5596; 0.8342 0.0212 0.5583; 0.7159 0.2519 0.5410; 0.2207 0.9919 0.5388; 0.4414 0.7437 0.5318; 0.8260 0.7174 0.5133; 0.1282 0.4150 0.4867; 0.5127 0.3887 0.4682; 0.7335 0.1405 0.4612; 0.2383 0.8805 0.4590; 0.1200 0.1111 0.4417; 0.6253 0.8544 0.4404; 0.8448 0.5972 0.4355; 0.2326 0.5746 0.4162; 0.5332 0.2801 0.3881; 0.9154 0.2464 0.3694; 0.6496 0.7276 0.3638; 0.1336 0.9980 0.3608; 0.5153 0.9706 0.3459; 0.0256 0.7035 0.3442; 0.2423 0.4557 0.3377; 0.6264 0.4144 0.3135; 0.9368 0.1227 0.2913; 0.5385 0.8496 0.2720; 0.0465 0.6064 0.2621; 0.3133 0.0936 0.2606; 0.4378 0.5635 0.2479; 0.9244 0.8213 0.2476; 0.6365 0.3241 0.2336; 0.0081 0.3032 0.2282"}}, "run_times": ["a crystal's r²SCAN+rVV10 relaxation in VASP, with steps from PET-MAD (24 atoms): 976 s on 16 vCPUs (Intel Xeon).", "a search of the faces with the learned potential PET-MAD, 3 runs (144 atoms): 529 to 3,194 s each on 16 vCPUs (AMD EPYC).", "a film's r²SCAN+rVV10 relaxation in VASP, with steps from PET-MAD, 2 runs (144 atoms): 6,309 to 7,191 s each on 32 vCPUs (AMD EPYC, Intel Xeon).", "relaxations with the learned potential PET-MAD (144 atoms): 33 s on 8 vCPUs (AMD EPYC).", "a film's single points in VASP, in r²SCAN+rVV10, r²SCAN, PBEsol and the LDA, with Bader's charges by critic2 (144 atoms): 17,871 s on 32 vCPUs (Intel Xeon).", "a film's one-shot HSE06 single point in VASP, after one in r²SCAN+rVV10 (144 atoms): 10,629 s on 32 vCPUs (AMD EPYC).", "a crystal's single points in VASP, in r²SCAN+rVV10, r²SCAN, PBEsol and the LDA, with Bader's charges by critic2, 2 runs (24 atoms): 380 to 640 s each on 16 vCPUs (AMD EPYC, Intel Xeon).", "a crystal's one-shot HSE06 single point in VASP, after one in r²SCAN+rVV10, 2 runs (24 atoms): 318 to 846 s each on 16 vCPUs (AMD EPYC).", "a crystal's r²SCAN+rVV10 relaxation in VASP, with steps from PET-MAD (6 atoms): 218 s on 8 vCPUs (AMD EPYC).", "a crystal's single points in VASP, in r²SCAN+rVV10, r²SCAN, PBEsol and the LDA, with Bader's charges by critic2 (6 atoms): 170 s on 8 vCPUs (AMD EPYC).", "a crystal's one-shot HSE06 single point in VASP, after one in r²SCAN+rVV10 (6 atoms): 351 s on 8 vCPUs (AMD EPYC)."]}